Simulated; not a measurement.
{"formula": "Ga2SiF6", "space_group": "Fm-3m", "property": "Bader charges", "method": {"name": "r²SCAN, with Bader's analysis of the density", "program": "our DFT code", "known_error": "In our tests on over 100 crystals, our DFT code's and VASP's mean charges of an element differed by 0.01 e in the median, and by about 0.3 e at most, in perchlorates, where our DFT code's match a calculation with all the electrons."}, "notes": ["A Bader charge is not an oxidation state: in a salt it's usually smaller, and in an alloy it also counts how the atoms share the space.", "Our own script averages the atoms' charges, and gives any maximum of the density on a bond between two like atoms of a non-metal or metalloid to those atoms.", "The remaining notes are on the crystal's structure and ground state.", "The gap of a halide in r²SCAN is typically 25 to 35% too narrow, by our tests."], "values": {"mean_charges_e": {"Ga": 0.93, "Si": 3.41, "F": -0.88}, "mean_basin_volumes_Å3": {"Ga": 21.2, "Si": 2.3, "F": 14.2}}, "structure": {"cell": {"a": 8.08}, "sites": [["Ga", "8c", 0.25, 0.25, 0.25], ["Si", "4a", 0, 0, 0], ["F", "24e", 0.2101, 0, 0]], "relaxed_in": "r²SCAN", "starting_structure": "a calculated one from the Alexandria database"}, "ground_state": {"method": "r²SCAN", "program": "our DFT code", "energy_above_hull_meV_per_atom": 132, "magnetic_order": "none"}, "run_times": {"this_property": ["Our DFT code, r²SCAN single point with Bader charges (9 atoms, 7×7×7 k-mesh): 12 s on 4 vCPUs (Intel Xeon)."]}}